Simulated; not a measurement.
{"formula": "TiO2", "space_group": "P4_2/mnm", "property": "the electronic and static permittivities, Born charges and optical vibrations at Γ", "method": {"name": "the dielectric response, starting from the crystal as relaxed in r²SCAN+D4", "program": "our DFT code", "run_in": "r²SCAN+D4", "as_run": ["Our DFT code calculated the response to a field by perturbation theory in r²SCAN, and the vibrations at Γ from displacements in r²SCAN+D4, for the relaxed crystal."], "by_quantity": ["birefringence: r²SCAN, of the electrons alone, at long wavelengths; in size", "electronic permittivity: r²SCAN", "refractive index: r²SCAN, of the electrons alone, at long wavelengths"], "in_general": "Perturbation theory gives the electronic permittivity and, except in most magnets, the Born charges. Where it can't take the ground state's functional, another stands in. Harmonic vibrations give the ions' part. Against measurements, r²SCAN's electronic permittivity was typically 5% off (HSE06's 2%), at worst 31% high or 66% low, and the top frequency 3%. Across 120 crystals, r²SCAN's static permittivity was typically 4% off below 20, and 21% above. Our DFT code gives the electrons' response and force constants. A repeat uses VASP. Our own scripts take slopes where runs give only forces or Berry phases, impose symmetry and sum rules, find the modes, and apply Gonze and Lee's formulas."}, "notes": ["Our DFT code calculated the response to a field by perturbation theory in r²SCAN, and the vibrations at Γ from displacements in r²SCAN+D4, for the relaxed crystal."], "caution": "Some of these results are doubtful; see the notes after them.", "structure": {"cell": {"a": 4.584, "c": 2.95}, "sites": [["Ti", "2a", 0, 0, 0], ["O", "4f", 0.3044, 0.3044, 0]], "relaxed_in": "r²SCAN+D4", "starting_structure": "a measured one from the Crystallography Open Database"}, "values": {"electronic_permittivity": "6.99 (in r²SCAN)", "static_permittivity": null, "refractive_index": "2.644 (in r²SCAN)", "birefringence": "0.223 (in r²SCAN)", "lowest_optical_vibration_at_Γ_in_cm⁻¹": 84, "highest_vibration_at_Γ_without_the_longitudinal_shift_in_cm⁻¹": 819, "highest_vibration_at_Γ_with_the_longitudinal_shift_in_cm⁻¹": 819}, "notes_on_the_results": {"notes": ["Electronic permittivity ε∞, with the ions held: 6.59 in the plane of a and b and 7.79 along c, with a mean of 6.99. Well below the gap and above the vibrations, the mean gives a refractive index of 2.644, and the birefringence is 0.223, with the higher index for a field along c.", "Born charges in e, as means over directions: Ti +6.61 (principal values +5.21, +7.14 and +7.46), O −3.30 (principal values −4.83, −3.73 and −1.35).", "The static permittivity is too unsure to count as a result. It rests on a polar vibration so soft, at 101 cm⁻¹, that a small error in the forces would change it by more than a fifth. As calculated, the static permittivity would be 301 in the plane of a and b and 463 along c, with a mean of 355. The polar vibrations' mean frequency, weighted by what each adds and taken over inverse squares, is only roughly 102 cm⁻¹.", "Optical vibrations at Γ, without the longitudinal shift, in cm⁻¹: 84, 101*, 103* (×2), 144, 380* (×2), 396, 438, 461 (×2), 494* (×2), 606, 819. Those marked * are infrared-active. The lowest one's kinetic energy is 100% Ti, and the highest one's 100% O. With the field that a long polar wave brings, the polar vibrations reach 801 cm⁻¹ at most, so the highest frequency is still the 819 of one that isn't polar."], "on_the_method": {"caveats": ["The static permittivity is too unsure to count as a result. It rests on a polar vibration so soft, at 101 cm⁻¹, that a small error in the forces would change it by more than a fifth."]}}, "run_times": {"this_calculation": ["Our DFT code, r²SCAN+D4 finite-difference Γ-point phonons with their ground state (6 atoms, 216 k-points): 21 s on 4 vCPUs (AMD EPYC).", "Our DFT code, r²SCAN DFPT permittivity and Born charges with their ground state (6 atoms, 216 k-points, 288-point k-mesh for the field's response in a reduced basis): 60 s on 4 vCPUs (AMD EPYC).", "Together these used 5.4 vCPU-minutes."]}}